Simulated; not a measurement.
{"formula": "Zn3V2O8", "space_group": "C2/c", "property": "band gap's change with temperature", "method": {"name": "the non-adiabatic theory of Allen, Heine and Cardona, with r²SCAN's electrons and harmonic phonons from displaced atoms in a supercell, and a learned potential's thermal expansion", "program": "VASP 6.6.1, with our DFT code for the Born charges, the electronic permittivity and the expansion's effect on the gap; UPET 0.3.1 for the learned potentials; phonopy 4.13.0 to test the phonons; and our own scripts for the force constants, the longest polar waves, Fröhlich's estimate and the expansion", "known_error": "In our tests on tetrahedral group IV, III–V and II–VI semiconductors, 12 slopes near 300 K were typically 12% off measurement, mostly too gentle, and 15 zero-point shifts 40% off (most against the values in Miglio et al., arXiv:2011.12765), mostly too large in size, but other crystals may err far more: in LiH the method missed nearly all of the gap's measured fall from 0 to 300 K."}, "notes": ["Each shift, and each change of the cell, is from the static crystal, whose atoms are at rest. A band edge's shift is positive upward in energy. The edges' wave vectors are the ground state's, and a real or warm crystal may order its valleys otherwise. Excitons, spin–orbit coupling and the phonons' anharmonicity are left out.", "The thermal expansion is by the quasi-harmonic approximation to first order, in the learned potential PET-OMAD, on a structure that the potential relaxed and DFT didn't. Its strains are put on the cell that is given, and DFT gives their effect on the gap.", "Such potentials' expansions are typically 10 to 20% off measurement, and sometimes far more, and they often err on which axis expands more.", "The phonons were calculated in one supercell, of 78 atoms and with one wave vector for its electrons, and interpolated to a mesh of 12×12×8, with a correction for longer polar waves.", "A broadening of the levels by 20 meV leaves the polar phonons' part of the slope unsure by about 20%, and usually too steep.", "Fröhlich's binding, αħω, is what the field of the polar phonons alone would give a carrier at its band edge, and is only for comparison. Its mass is the square of the mean of √m over directions and over the edge's bands, a polar phonon's energy from the edge.", "The gap at 300 K is the ground state's gap plus the shift, so it has that gap's error.", "The remaining notes are on the crystal's structure and ground state.", "In our tests on thirteen oxides of pentavalent V, the gap in r²SCAN was from 13% narrower than the measured one to 30% wider, and more often wider."], "caution": "The crystal's structure or ground state is in some doubt; see the notes after the results.", "structure": {"cell": {"a": 9.795, "b": 6.858, "c": 10.111, "beta": 110.41}, "sites": [["Zn", "4e", 0, 0.2158, 0.25], ["Zn", "8f", 0.1394, 0.4203, 0.9723], ["V", "8f", 0.1678, 0.1642, 0.6861], ["O", "8f", 0.0716, 0.0396, 0.1409], ["O", "8f", 0.0716, 0.3624, 0.5939], ["O", "8f", 0.2056, 0.1959, 0.8647], ["O", "8f", 0.1719, 0.3669, 0.3525]], "relaxed_in": "r²SCAN", "starting_structure": "a guess, made by putting other elements into another crystal's structure, and relaxing or resizing it with learned potentials"}, "values": {"slope_at_300_K_meV_per_K": -0.7, "zero_point_shift_meV": -505, "shift_at_300_K_meV": -626, "change_from_0_to_300_K_meV": -121, "band_gap_at_300_K_in_r²SCAN_eV": 2.7, "by_vibrations_at_a_fixed_lattice": {"slope_at_300_K_meV_per_K": -0.78, "zero_point_shift_meV": -513, "shift_at_300_K_meV": -651}, "by_thermal_expansion": {"slope_at_300_K_meV_per_K": 0.08, "zero_point_shift_meV": 8, "shift_at_300_K_meV": 25}, "valence_edge_at_a_fixed_lattice": {"at": "Γ", "slope_at_300_K_meV_per_K": 0.38, "zero_point_shift_meV": 243, "shift_at_300_K_meV": 311}, "conduction_edge_at_a_fixed_lattice": {"at": "Γ", "slope_at_300_K_meV_per_K": -0.4, "zero_point_shift_meV": -270, "shift_at_300_K_meV": -340}, "frohlich_coupling": {"hole": 4.6, "electron": 4.9}, "frohlich_binding_meV": {"hole": 241, "electron": 258}, "frohlich_mass_m_e": {"hole": 3.1, "electron": 3.5}, "mean_electronic_permittivity": 4.1, "mean_static_permittivity": 10.8, "mean_polar_phonon_meV": 53, "mean_phonon_meV": 47, "rms_displacement_along_one_axis_pm": {"O": {"0 K": 6.0, "300 K": 10.2}, "V": {"0 K": 3.9, "300 K": 7.8}, "Zn": {"0 K": 4.4, "300 K": 9.5}}, "volume_change_in_a_learned_potential_percent": {"0 K": 0.63, "300 K": 0.82}, "axes_change_at_300_K_in_a_learned_potential_percent": {"a": -0.22, "b": 0.84, "c": 0.59}}, "measured": ["Measured on V2Zn3O8 (Cmce): band gap 2.96 eV (powder, UV-vis absorption edge with integrating sphere)."], "ground_state": {"method": "r²SCAN", "program": "our DFT code", "energy_above_hull_meV_per_atom": 3, "band_gap_eV": 3.33, "magnetic_order": "none"}, "notes_on_the_results": {"notes": ["Relaxed again for the vibrations, in the same cell, the atoms move by up to 0.02 Å.", "A second learned potential, PET-MAD, gives its own expansion, likewise of a structure that it relaxed, which moves the gap by +4 meV at 0 K and +16 meV at 300 K, with a slope of +0.055 meV/K.", "Halving that mesh moves the shifts at 0 and 300 K by 6 and 11 meV, and the slope by 0.03 meV/K.", "In VASP's runs for the vibrations, the gap between the wave vectors of the ground state's edges is 3.29 eV before any shift.", "The remaining notes are on the crystal's structure and ground state.", "The crystal's relaxation moved far from the starting structure."]}, "run_times": {"this_property": ["Our DFT code, r²SCAN single point (26 atoms, 30 k-points): 6 s on 4 vCPUs (AMD EPYC).", "Our DFT code, r²SCAN single point, 7 runs (26 atoms, 147 k-points): 10 to 32 s each on 16 vCPUs, summing to 2.2 min.", "Our DFT code, r²SCAN DFPT permittivity and Born charges with their ground state (26 atoms, 30 k-points, further k-points of its own for the field's response): 17 s on 16 vCPUs (AMD EPYC).", "The learned potential PET-OMAD, relaxation, and quasi-harmonic phonons in supercells (26-atom unit cell): 4.2 min on 16 vCPUs (AMD EPYC).", "Our DFT code, r²SCAN single point with band energies, 10 runs (26 atoms, 30 k-points): from 8 s (bands at 56 k-points) to 23 s (bands at 57 k-points) on 16 vCPUs, summing to 2.4 min.", "The learned potential PET-MAD, relaxation, and quasi-harmonic phonons in supercells (26-atom unit cell): 4.0 min on 16 vCPUs (Intel Xeon)."]}}